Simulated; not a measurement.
{"property": "capture of carriers at a defect's level", "host": "diamond", "formula": "C", "space_group": "Fd-3m", "defect": "As on a site of C next to Sn on a site of C", "symbol": "As_C–Sn_C", "level": "(+1/0)", "series": ["Capture at the levels of As_C–Sn_C in diamond", "Capture at the (+1/0) level of As_C in diamond, alone and with a neighbouring defect", "Capture at the (+1/0) level of Sn_C in diamond, alone and with a neighbouring defect"], "method": "Every value is calculated by DFT, and not measured, in our plane-wave PAW DFT code. Each is under its method's name: the screened hybrid HSE06; DD-r²SCAN, which is r²SCAN with a share of 1/ε∞ = 0.173 of unscreened exact exchange; the middle-range hybrid HISS; or plain r²SCAN, whose gap is too narrow. The cell has 216 sites, on r²SCAN's lattice, with a shifted 2×2×2 k-mesh and smooth cutoffs centred on 390 eV (HSE06, DD-r²SCAN, HISS and r²SCAN). Each charge's start came from a search of many sites, shapes and spins in r²SCAN and HSE06, on an earlier build. HSE06 relaxed those starts. To find two states that a downhill path joins, one charge's structure is then given the other charge and relaxed. Each method relaxed both states at those spins, and followed each along the line through the minima, with closed shells kept unpolarised. Lower electronic states were searched for at both minima's structures, and not at the other points. The points take a looser SCF tolerance than the default, which moved a test's energy by under 0.2 meV. Where the carrier leaves its orbital on the defect, the difference of the two curves is extended as a straight line. Levels have Kumagai and Oba's correction (Phys. Rev. B 89, 195205), and count from that method's own band edges. Cross-sections follow Alkauskas, Yan and Van de Walle (Phys. Rev. B 90, 075202), on each method's anharmonic curves. All take HSE06's electron–phonon coupling with the bands within 26 meV of the edge, uncorrected for the cell's charge, and a point charge's Sommerfeld factor at HSE06's harmonic mean mass. That analysis is by our own code. There is no spin–orbit coupling, dispersion term, vibrational entropy or narrowing of the gap by vibrations.", "lab_check": {"result": "This kind missed most of the marks that were set before it was compared with measurements. Only its levels passed. The figures are HSE06's, mostly for Si, Ge and GaN, and no gate oxide or silicon nitride was checked.", "levels": "Passed in HSE06 and DD-r²SCAN, and missed in the other two. 55 of 57 were found, and missed by 0.13 eV on average (10% of the gap), and by up to 0.67. DD-r²SCAN's missed by 0.13, HISS's by 0.18 and r²SCAN's by 0.28. Differences within a host missed by 0.14 eV, which is 90% of their mean size, though those over 0.2 eV had the right sign in 93% of pairs. The only three in oxides (Ga₂O₃ and ZnO) were all about 0.4 eV too shallow (34 to 71% of their depth). HSE06's gaps of GaN and AlN are 8% too narrow, and the other hybrids' 5 to 16% too wide. Oxides' gaps may be further off.", "relaxation_energies": "Missed. 20 were too large by 0.17 eV on average (53% of the measured mean), as an offset and not a factor, and the other hybrids' were larger still. In GaN about 0.07 eV of that comes from how the measured ones are defined. Changes within a host were good to 28%, and those over 0.1 eV had the right sign in 96% of pairs. Ten phonon energies were 37% too low, largely as they leave out the ions beyond the cell.", "light": "Missed. All 16 energies were too low, by 0.45 eV on average (17%; DD-r²SCAN's missed by 12% and HISS's by 11%) and by up to 1.3 in ZnO, though changes over 0.2 eV within a host all had the right sign. Ten widths in GaN were within 11% on average, but their order was unreliable.", "cross_sections": "Missed badly. 30 of 44 got a value. The 16 that release under three times their relaxation energy were off by a median factor of 10, and by up to 10⁵. The other 14 were off by a median factor of about 6,000, and by up to 10¹⁰ or more, nearly all too low, as were all 7 at attractive centres.", "barriers": "Missed. The cross-sections' own had a value for only 11, which missed by 0.02 eV on average, or as much as their size. Of the 16 classical barriers on the curves, 8 were under 0.1 eV, and the rest were 0.12 to 2.3 eV. So a high barrier or a small cross-section here doesn't show that the real capture is slow."}, "known_error": "A random sample, of 69 levels of 25 defects, was repeated in HSE06 in a cell about twice as large, at one k-point. In gaps over 2 eV the levels moved by 0.3% of the gap on average, the relaxation energies by 1.5% of their mean and the barriers by 5% of theirs. In narrower gaps those were 1.3%, 7% and 27%, the last mostly in a few cases. Cross-sections typically moved under twofold, but at worst by over 10⁵ (in Ge). By the later, fuller set of those repeats, about one in nine distances between the minima, and one in seven Huang–Rhys factors, moved by 10% or more. Searching 26 crossings in all coordinates changed their barriers by about 20% of their mean, and lowered 5 by over 0.1 eV. In a small cell, VASP's HSE06 repeated 172 sums of the two relaxation energies to 0.3% of their mean in the wider gaps, and to 0.5% in the narrower. In one more it ended in another electronic state, and was 55% higher. A barrier that rests on an extended curve is rough. Searching 61 defects again, with three times the random moves, found a lower state at 7 of their 183 stable charges (4%).", "definitions": "Q is the mass-weighted distance along the straight line from the higher charge's minimum (x = 0) to the lower's (x = 1). A charge's relaxation energy is its energy at the other's structure above its own minimum. Its phonon energy is from the cell's curvature along Q about that minimum, and its Huang–Rhys factor counts the phonons in its relaxation. A barrier on the curves is the least classical energy at which the two states meet, with the carrier at its band's edge. Tunnelling or a crossing off the line can make a real activation energy far lower, and a repulsive centre's field adds to it. Marcus's is (released − λ)²/4λ, for the mean relaxation energy λ, where the two are within twofold. A capture is inverted if it releases more than the final charge's relaxation energy. Light's energies are vertical ones, between the level and that band's edge. They're given where they lie in the gap and both charges keep the carrier on the defect, and don't show that it glows. A width is at half height, for a Gaussian. It takes one vibration along the line for all those in the cell, and so is narrower than they would give wherever soft and stiff ones both take part. A cross-section is for direct capture by many phonons alone, into one final structure, and is the coefficient over √(3kT/m), with the density-of-states mass. It leaves out capture through excited or hydrogen-like states, other vibrations, Auger capture and light, so a real one can be far larger. The carrier is taken to be in its band, though many oxides trap holes by themselves. A host's atom between the sites, with an empty site beside it, has sometimes just swung aside by about 1 Å, with its bonds whole. A small v is a vacancy.", "notes_with_values_in_HSE06_unless_they_name_another_method": ["Some of these results are doubtful; see the notes after them."], "band_gap_eV": {"HSE06": 5.29, "DD-r²SCAN": 5.59, "HISS": 6.02, "r²SCAN": 4.36}, "level_above_valence_band_eV": {"HSE06": 4.54, "DD-r²SCAN": 4.68, "HISS": 5.14, "r²SCAN": 3.89}, "distance_between_the_minima_u½Å": {"HSE06": 2.38, "DD-r²SCAN": 2.43, "HISS": 2.43, "r²SCAN": 2.33}, "longest_move_of_an_atom_Å": {"HSE06": 0.17, "DD-r²SCAN": 0.17, "HISS": 0.17, "r²SCAN": 0.16}, "states": [{"charge": 1, "net_spin_μB": 0, "structure_in_HSE06": "One As lies on a 4-fold site of C, with 3 C at 1.75 Å and 1 Sn at 2.15 Å. One Sn lies 0.33 Å from a 4-fold site of C, with 6 C at 1.86 to 2.38 Å and 1 As at 2.15 Å. Those two atoms are 2.15 Å apart.", "relaxation_energy_eV": {"HSE06": 0.5, "DD-r²SCAN": 0.53, "HISS": 0.56, "r²SCAN": 0.46}, "phonon_energy_meV": {"HSE06": 27, "DD-r²SCAN": 27, "HISS": 28, "r²SCAN": 27}, "Huang_Rhys_factor": {"HSE06": 19.0, "DD-r²SCAN": 19.0, "HISS": 20.0, "r²SCAN": 17.0}}, {"charge": 0, "net_spin_μB": 1, "structure_in_HSE06": "One As lies 0.45 Å from a 4-fold site of C, with 6 C at 1.79 to 2.28 Å and 1 Sn at 2.16 Å. One Sn lies on a 4-fold site of C, with 6 C at 1.87 to 2.49 Å and 1 As at 2.16 Å. Those two atoms are 2.16 Å apart.", "relaxation_is_a_rough_one_from_an_extended_curve_in": "HSE06, DD-r²SCAN, HISS and r²SCAN", "relaxation_energy_eV": {"HSE06": 0.49, "DD-r²SCAN": 0.52, "HISS": 0.58, "r²SCAN": 0.38}, "phonon_energy_meV": {"HSE06": 29, "DD-r²SCAN": 30, "HISS": 31, "r²SCAN": 27}, "Huang_Rhys_factor": {"HSE06": 17.0, "DD-r²SCAN": 17.0, "HISS": 19.0, "r²SCAN": 14.0}}], "electron_capture": {"reaction": "As_C–Sn_C(+1) + e⁻ → As_C–Sn_C(0)", "centre": "attractive", "energy_released_eV": {"HSE06": 0.76, "DD-r²SCAN": 0.9, "HISS": 0.88, "r²SCAN": 0.47}, "barrier_rests_on_an_extended_curve_in": "HSE06, DD-r²SCAN, HISS and r²SCAN", "barrier_on_the_curves_eV": {"HSE06": 0.04, "DD-r²SCAN": 0.08, "HISS": 0.04, "r²SCAN": 0.01}, "Marcus's_barrier_eV": {"HSE06": 0.04, "DD-r²SCAN": 0.07, "HISS": 0.04, "r²SCAN": 0.0}, "absorbed_light_that_frees_the_carrier_eV": {"HSE06": 1.25, "DD-r²SCAN": 1.43, "HISS": 1.44, "r²SCAN": 0.93}, "doubts_on_the_cross_section": "A value over 8.8e-14 cm² passes what s-wave scattering allows at 300 K, so it only shows that the capture is very fast.", "direct_multiphonon_cross_section_at_300_K_cm²": {"HSE06": 1.1e-13, "DD-r²SCAN": 3.6e-14, "HISS": 1e-13, "r²SCAN": 3.2e-13}, "its_range_among_the_hybrids_in_decades": 0.5, "in_HSE06": {"coupling_eV_per_u½Å": 0.041, "coupling_taken_at": "As_C–Sn_C(0)", "Sommerfeld_factor_at_300_K": 17.0, "coefficient_at_300_K_cm³_per_s": 1.8e-06, "cross_section_cm²": {"150 K": 1.2e-13, "450 K": 9.3e-14}, "its_activation_energy_near_300_K_eV": -0.01}}, "hole_capture": {"reaction": "As_C–Sn_C(0) + h⁺ → As_C–Sn_C(+1)", "centre": "neutral", "energy_released_eV": {"HSE06": 4.54, "DD-r²SCAN": 4.68, "HISS": 5.14, "r²SCAN": 3.89}, "barrier_on_the_curves_eV": {"HSE06": "over 2.5", "DD-r²SCAN": "over 2.5", "HISS": "over 2.5", "r²SCAN": "over 2.5"}, "Marcus's_barrier_eV": {"HSE06": "over 2.5", "DD-r²SCAN": "over 2.5", "HISS": "over 2.5", "r²SCAN": "over 2.5"}, "emitted_light_eV": {"HSE06": 4.04, "DD-r²SCAN": 4.15, "HISS": 4.58, "r²SCAN": 3.43}, "its_width_at_0_K_eV": {"HSE06": 0.27, "DD-r²SCAN": 0.27, "HISS": 0.29, "r²SCAN": 0.26}, "doubts_on_the_cross_section": "In HSE06 the capture releases over three times its relaxation energy, where one vibration gives far too little, and other routes usually take over.", "direct_multiphonon_cross_section_at_300_K_cm²": {"HSE06": "under 1e-24", "DD-r²SCAN": "under 1e-24", "HISS": "under 1e-24", "r²SCAN": "under 1e-24"}, "in_HSE06": {"coupling_eV_per_u½Å": 0.007, "coupling_taken_at": "As_C–Sn_C(0)", "Sommerfeld_factor_at_300_K": 1.0}}, "agreement_between_methods": {"the_level_lies": {"in the gap's upper half": "HSE06, DD-r²SCAN, HISS and r²SCAN"}, "the_lower_barrier_on_the_curves_is": {"the electron's": "HSE06, DD-r²SCAN, HISS and r²SCAN"}, "the_electron's_capture_is": {"inverted": "HSE06, DD-r²SCAN, HISS and r²SCAN"}, "the_hole's_capture_is": {"inverted": "HSE06, DD-r²SCAN, HISS and r²SCAN"}, "range_of_λ_among_the_hybrids_as_percent_of_its_mean": 15}, "atoms_in_HSE06": {"orbital_that_takes_the_carrier": "By Löwdin's projections at x = 0.5 and one k-point, which can make like atoms differ, it has 22% on As1 (mostly s), 10% on C3 (mostly p), 10% on C2 (mostly p) and 10% on C1 (mostly p), and 13% on the half of the atoms that is furthest from the defect.", "bonds_and_near_distances_that_change_most_Å_from_+1_to_0": ["C12–As1 2.406 → 2.281", "C10–As1 2.406 → 2.281", "C11–As1 2.406 → 2.281", "C8–Sn1 2.380 → 2.488", "C7–Sn1 2.380 → 2.488", "C9–Sn1 2.380 → 2.488"], "columns": "atom | place at x = 0, in Å from the defect's middle | move to x = 1, in Å | moments at x = 0 and 1, in μB", "nearest_atoms": ["As1 | 0.62 -0.62 0.62 | 0.10 -0.10 0.10 | 0.00 0.21", "Sn1 | -0.62 0.62 -0.62 | 0.09 -0.09 0.09 | 0.00 0.01", "C1 | -0.58 -1.52 1.52 | -0.07 -0.01 0.01 | 0.00 0.10", "C2 | 1.52 -1.52 -0.58 | 0.01 -0.01 -0.07 | 0.00 0.10", "C3 | 1.52 0.58 1.52 | 0.01 0.07 0.01 | 0.00 0.10", "C4 | -1.54 -0.70 -1.54 | 0.00 0.02 0.00 | 0.00 0.00", "C5 | -1.54 1.54 0.70 | 0.00 0.00 -0.02 | 0.00 0.00", "C6 | 0.70 1.54 -1.54 | -0.02 0.00 0.01 | 0.00 0.00", "C7 | -2.29 2.29 -0.39 | 0.01 -0.01 -0.01 | 0.00 0.00", "C8 | -0.39 2.29 -2.29 | -0.01 -0.01 0.01 | 0.00 0.00", "C9 | -2.29 0.39 -2.29 | 0.01 0.01 0.01 | 0.00 0.00", "C10 | 2.32 -0.44 2.32 | 0.00 0.03 0.00 | 0.00 0.03", "C11 | 2.32 -2.32 0.44 | 0.00 0.00 -0.03 | 0.00 0.03", "C12 | 0.44 -2.32 2.32 | -0.03 0.00 0.00 | 0.00 0.03"]}, "curves_in_HSE06": {"columns": "x | Q in u½Å | the cell's energy in eV above its own minimum, of As_C–Sn_C(+1) | of As_C–Sn_C(0). Brackets mark a point that the curve leaves out, as one charge's electrons are changing their state there or before it, and a dash one that wasn't obtained.", "points": ["-2.27 | -5.41 | 2.613 | –", "-1.68 | -4.01 | 1.407 | –", "-1.10 | -2.63 | 0.602 | –", "-0.53 | -1.27 | 0.139 | (0.804)", "0.00 | 0.00 | 0.000 | (0.469)", "0.25 | 0.60 | 0.031 | 0.284", "0.50 | 1.19 | 0.124 | 0.134", "0.75 | 1.79 | 0.279 | 0.035", "1.00 | 2.38 | 0.498 | 0.000", "1.50 | 3.59 | 1.139 | 0.158", "1.97 | 4.71 | 1.989 | 0.612", "2.46 | 5.86 | 3.124 | 1.404", "2.97 | 7.08 | 4.618 | 2.597"]}, "host_crystal": {"primitive_cell_Å": ["0.0000 1.7799 -1.7799", "-1.7799 -1.7799 0.0000", "0.0000 1.7799 1.7799"], "supercell_matrix": [[-3, 0, 3], [-3, 0, -3], [-3, -6, -3]], "nearest_image_Å": 10.7, "means_over_directions_in_r²SCAN": {"optical_permittivity": 5.78, "static_permittivity": 5.78}, "masses_of_one_band_and_valley_in_HSE06": {"electron": {"density_of_states": 0.48, "harmonic_mean": 0.37}, "hole": {"density_of_states": 0.61, "harmonic_mean": 0.33}}}, "notes_on_the_results": {"notes_with_values_in_HSE06_unless_they_name_another_method": ["The search for starts, in HSE06 or r²SCAN, met a state well under its own lowest As_C–Sn_C(0), at this charge or another, in which the host had rearranged further or another defect had formed. That state wasn't taken as a start.", "In the search for starts this pair at +1 and 0 lay above its separated parts at every Fermi level, so there it isn't bound, and would last only while they can't move."]}, "run_times": ["HSE06 relaxation and search for lower electronic states in our DFT code, 3 runs (216 atoms): 20 to 26 s each on one H100.", "HSE06 in our DFT code: both charges' relaxations, the points of both curves, and the searches for lower electronic states (216 atoms): 178 s on one H100.", "HSE06 relaxation of the perfect supercell, and band edges in the primitive cell, in our DFT code (216 atoms): 9 s on one H200.", "HSE06 electron–phonon couplings with the band edges in our DFT code (216 atoms): 111 s on one H100.", "DD-r²SCAN in our DFT code: both charges' relaxations, the points of both curves, and the searches for lower electronic states (216 atoms): 187 s on one H100.", "DD-r²SCAN relaxation of the perfect supercell, and band edges in the primitive cell, in our DFT code (216 atoms): 15 s on one H200.", "HISS in our DFT code: both charges' relaxations, the points of both curves, and the searches for lower electronic states (216 atoms): 193 s on one H100.", "HISS relaxation of the perfect supercell, and band edges in the primitive cell, in our DFT code (216 atoms): 27 s on one H200.", "r²SCAN in our DFT code: both charges' relaxations, the points of both curves, and the searches for lower electronic states (216 atoms): 897 s on 32 vCPUs (AMD EPYC 9755).", "r²SCAN relaxation of the perfect supercell, and band edges in the primitive cell, in our DFT code (216 atoms): 27 s on 32 vCPUs (Intel Xeon)."]}